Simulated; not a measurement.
{"formula": "Ta2VTe6", "space_group": "C2/m", "property": "band gap", "method": {"name": "HSE06, without phonons or spin–orbit coupling", "program": "dft", "known_error": "In our tests HSE06 left no gap in two magnets that are measured to have one of about 1 eV or more."}, "notes": ["The calculation keeps the crystal's symmetry, so it could miss a gap that needs orbitals or charges to order, or atoms to pair.", "The remaining notes are on the crystal's structure and ground state.", "r²SCAN+rVV10 can give a metal moments that are too large, or that the real one lacks, and can choose the wrong order."], "caution": "The crystal's structure or ground state is in some doubt; see the notes after the results.", "structure": {"cell": {"a": 14.99, "b": 3.727, "c": 9.431, "beta": 109.83}, "sites": [["Ta", "4i", 0.3489, 0, 0.7008], ["V", "2a", 0, 0, 0], ["Te", "4i", 0.0159, 0, 0.3028], ["Te", "4i", 0.3007, 0, 0.3724], ["Te", "4i", 0.3579, 0, 0.9858]], "relaxed_in": "r²SCAN+rVV10", "starting_structure": "a calculated one from the Open Quantum Materials Database"}, "values": {"band_gap_eV": 0.0}, "ground_state": {"method": "r²SCAN+rVV10", "program": "dft", "energy_above_hull_meV_per_atom": 27, "band_gap_eV": 0.0, "band_gap_with_spin_orbit_eV": 0.0, "magnetic_order": "antiferromagnetic"}, "notes_on_the_results": {"notes": ["The valence and conduction bands overlap, by at least 0.27 eV.", "The remaining notes are on the crystal's structure and ground state.", "Against the structure on which the magnetic orders were first compared, the lowest one's relaxation strains the crystal by up to 1.2% and shifts atoms by up to 0.12 Å."]}, "run_times": {"this_property": ["HSE06 single point with band energies, 2 runs (18 atoms, 36 k-points, bands at 15 k-points, spin-polarised): 94 to 96 s each on 32 vCPUs (AMD EPYC).", "PBEsol+U single point, 6 runs (18 atoms, 8 k-points, spin-polarised): 14 to 23 s each on 4 vCPUs (AMD EPYC), summing to 1.9 min.", "PBEsol+U search for the lowest filling of the orbitals (18 atoms, 8 k-points, spin-polarised, light settings): 54 s on 4 vCPUs (AMD EPYC).", "Together these used 1.9 vCPU-hours."]}}